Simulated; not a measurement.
{"formula": "MnZrSe3", "space_group": "C2/m", "property": "band gap", "method": {"name": "HSE06, without phonons or spin–orbit coupling", "program": "dft", "known_error": "In our tests on eight chalcogenides of divalent manganese, HSE06 missed the measured gap by 0.3 eV on average, and was about 1 eV too narrow in the one oxide."}, "notes": ["Whether the gap is direct is judged in the zone of the magnetic cell, which is twice as large as the crystal's primitive cell and folds its bands.", "HSE06 can hold up moments and open a false gap in a compound that is really a metal, as many with one d electron or a mixed valence are.", "The remaining notes are on the crystal's structure and ground state.", "r²SCAN can choose the wrong magnetic order, or give one to a crystal that really has none."], "structure": {"cell": {"a": 6.604, "b": 11.887, "c": 6.619, "beta": 109.81}, "sites": [["Mn", "4g", 0, 0.1636, 0], ["Zr", "4h", 0, 0.3391, 0.5], ["Se", "4i", 0.2522, 0, 0.2524], ["Se", "8j", 0.2459, 0.3201, 0.2496]], "relaxed_in": "r²SCAN", "starting_structure": "a calculated one from the Alexandria database"}, "values": {"band_gap_eV": 1.07, "gap_type": "direct", "least_direct_gap_eV": 1.07}, "ground_state": {"method": "r²SCAN", "program": "dft", "energy_above_hull_meV_per_atom": 85, "band_gap_eV": 0.55, "magnetic_order": "antiferromagnetic"}, "run_times": {"this_property": ["HSE06 single point with band energies (20 atoms, 18 k-points, bands at 8 k-points, spin-polarised): 93 s on 16 vCPUs (AMD EPYC)."]}}